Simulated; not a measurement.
{"formula": "BaLaAuTeS2", "space_group": "Cmcm", "property": "Mössbauer parameters", "of": {"nucleus": "197Au"}, "method": {"name": "r²SCAN+rVV10", "program": "dft", "known_error": "Those of linear gold(I) were 11 to 38% too small, and those of square-planar gold(III) up to 1.9 mm/s off, most of all where the measured one is near zero."}, "notes": ["Spin–orbit coupling is left out, which can move the gradients at and beside Au and Te. In our tests it moved some heavy elements' by next to nothing, and Bi's in Bi₂Se₃ by over half.", "The remaining notes are on the crystal's structure and ground state.", "The gap in r²SCAN+rVV10 is typically 20 to 30% too narrow, by our tests."], "structure": {"cell": {"a": 4.263, "b": 14.684, "c": 11.426}, "sites": [["Ba", "4c", 0, 0.2158, 0.25], ["La", "4a", 0, 0, 0], ["Au", "4c", 0, 0.5202, 0.25], ["Te", "4c", 0, 0.8991, 0.25], ["S", "8f", 0, 0.3762, 0.5737]], "relaxed_in": "r²SCAN+rVV10", "starting_structure": "a calculated one from the Open Quantum Materials Database"}, "values": {"sites": {"Au": {"isomer_shift_mm_per_s": null, "quadrupole_splitting_mm_per_s": 0.92, "Vzz_1e21_V_per_m2": 8.22, "asymmetry": 0.57, "Vzz_axis": "along a"}}}, "ground_state": {"method": "r²SCAN+rVV10", "program": "dft", "energy_above_hull_meV_per_atom": 115, "magnetic_order": "none"}, "notes_on_the_results": {"notes": ["The parameters are for atoms at rest. Velocities are for the γ ray of 77.3 keV. The splitting has the sign of eQVzz, for the ground level's tabulated quadrupole moment Q of +547 mb (Stone, IAEA, INDC(NDS)-0833, 2021).", "At Au the isomer shift comes out as −0.68 mm/s.", "By Löwdin's projections in the DFT code, Au's d orbitals hold 9.71 electrons, and dxy + dx²−y² − (dxz + dyz)/2 − dz² is −0.01, with z along the axis of Vzz. These counts move charge from anions to cations, so they compare only between sites with like neighbours, and to about 0.03 electron. A positive imbalance makes Vzz more positive, but uneven p orbitals, which aren't counted, often outweigh it.", "The isomer shift is against a source in Pt, from the density at the nucleus by a straight line that is fitted to the measured shifts of 12 sites. It misses those by nearly a fifth of their range, so the shift isn't given as a value."]}, "run_times": {"this_property": ["r²SCAN+rVV10 single point with electric field gradients (12 atoms, 120 k-points): 27 s on 4 vCPUs (Intel Xeon).", "r²SCAN+rVV10 single point (12 atoms, 120 k-points): 35 s on 4 vCPUs (AMD EPYC).", "Together these used 4.1 vCPU-minutes."]}}